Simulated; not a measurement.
{"what": "The least recoil energy that knocks Si off a surface, as in sputtering and in the ion step of plasma atomic layer etching", "surface": "Si(111), with one H on each top Si atom, then modified (added HCl: 6 in the cell, or 5.2 per nm²)", "kick": "It's given to the Si atom, and not to the ligands that hang on it, along the outward normal.", "series": "Other records change the material, its ending, the modifier, its coverage, the kicked atoms or the angle.", "method": "Born–Oppenheimer molecular dynamics in plane-wave PAW DFT, with r²SCAN in VASP, a cutoff of 400 eV and no dipole correction. It has a shifted 2×2 mesh, Gaussian smearing of 0.08 eV, whose free energy it follows, and the PAW files Cl, H and Si.", "search": "The kicked atoms are given one common velocity, and the rest start still, at 0 K. Velocity Verlet moves them on VASP's forces, with no thermostat and a time step that keeps each move under about 0.1 Å. As bonds stretch, the electrons are solved again from spin-polarised starts, and a lower state is taken. A trial near the threshold then goes back to about where that state became the lower. The energy that it still gains is added to the outward motion of the kicked atoms and their ligands. A trial ends once the leading atom has turned back, or has come clear, with whatever it carries, by 2.5 Å more than the covalent radii's sum and at least 4 Å, or by 0.8 Å less once it's over the whole slab and pulled by under 0.2 eV/Å. One that does neither in 1.6 ps or 700 steps, or that nears the slab's next image, counts as not leaving. One that is clear counts as leaving if it has energy to spare. That is its kinetic energy along the normal, less the binding that remains and the numerical drift of the total energy, of which a hot molecule, or one with atoms that weren't kicked, is charged only its rise's share. The binding comes from the slab and the fragment calculated apart, each neutral and as it stands. Kicks are tried until one that takes it off and one that doesn't lie within 6%. That assumes that a stronger kick never does less, which can fail where the atom runs into others or can take them with it. Where that seemed likely, a weaker kick was tried too.", "limits": "This is one site and one direction, and counts only the first flight. What leaves is taken to be neutral, and the electrons stay in their lowest state that was found. Their total spin is free to change, which a real flight may be too quick for, and would then cost more. There are no vibrations, which would spread the threshold, and no spin–orbit coupling, which would lower it for a heavy open-shell atom. It isn't the ion energy at which sputtering begins, since an ion passes on only part of its energy, and that has to be turned outwards.", "check_against_measurements": "Three thresholds in r²SCAN were checked against electron-beam damage. A threshold's largest part is the energy to free an atom, which was checked by 24 elements' cohesive energies, without zero-point or spin–orbit terms. In r²SCAN those are a mean of 0.36 eV (6%) off, and the differences between elements 0.51 eV (25%), of which 94% have the right sign. The three thresholds meet the marks that were set beforehand, but those differences miss theirs, of 20%, so a comparison between elemental solids is rough. Si's own cohesive energy is 4.67 eV, 0.2% over its sublimation enthalpy at 298 K (CODATA, 1989). Its bonds to other elements weren't checked.", "slab": "Cl₆H₂₄Si₅₄, over 115 Å². The slab was cut from the bulk crystal, with 3 bilayers and an H-capped back. The lowest bilayer and its H are held. The modified layer is the lowest, in r²SCAN+rVV10 in our DFT code, of those that learned potentials proposed after 14,371 trial structures. A plasma leaves a layer that is less ordered, and often thicker. Its lattice is r²SCAN+rVV10's, from our DFT code. Its free atoms were relaxed in r²SCAN in VASP, to a largest force of 0.04 eV/Å.", "threshold_in_r²SCAN": {"eV": 4.5, "between_eV": [4.432, 4.576], "found": "as the middle of those two kicks, to within 1.6%", "the_Si_leaves_just_above_it_as": "SiHCl₂"}, "the_kicked_atoms": {"about": "In r²SCAN, before the kick. Bonds are judged by distance, up to 1.25 times the covalent radii's sum, but none is counted between a compound's cations, and only one for an H on a non-metal. Bader's charges scatter by about 0.1 e between like atoms, and divide a bond between the host's own atoms unreliably.", "kicked_mass_Da": 28.1, "depth_of_the_Si_under_the_highest_atom_Å": 2.82, "bonds_to_the_rest_Å": {"Si–Cl": [2.05, 2.06], "Si–Si": [2.34], "Si–H": [1.48]}, "Bader_charges_e": {"the_kicked_Si": 1.87, "mean_of_the_atoms_that_hold_it": {"Cl": -0.75, "H": -0.6, "Si": 0.65}}, "the_slab's_gap_on_these_k_points_eV": 1.6}, "frozen_removal_energy": {"about": "The energy to take the kicked atoms far away with every atom frozen, theirs and the slab's, as single points on the r²SCAN structure. The slab and the free atoms are each neutral, and each the lowest that a few starting spins led to. The other methods start from r²SCAN's electronic states, and only rVV10 has long-range dispersion. Nothing relaxes, so it's more than a desorption energy.", "eV": {"r²SCAN": 12.3, "r²SCAN+rVV10": 12.41, "PBEsol": 12.31, "RPBE": 11.4, "HSE06": 12.54}, "the_methods": "agree that it costs energy", "spread_eV": 1.14, "spread_%_of_r²SCAN's": 9.3, "moments_in_r²SCAN_μB": {"free Si": 2, "the slab that is left": 1.95}}, "trials_in_r²SCAN": [{"kick_eV": 3.325, "outcome": "the Si turned back", "after_fs": 189, "steps_calculated": 132, "highest_rise_of_its_centre_with_any_ligands_still_near_it_Å": 0.96, "drift_of_the_total_energy_%_of_the_kick": 3.7}, {"kick_eV": 4.293, "outcome": "the Si turned back", "after_fs": 244, "steps_calculated": 168, "highest_rise_of_its_centre_with_any_ligands_still_near_it_Å": 1.12, "gained_by_changes_of_spin_state_eV": 0.04, "drift_of_the_total_energy_%_of_the_kick": 4.9}, {"kick_eV": 4.432, "outcome": "the Si turned back", "after_fs": 190, "steps_calculated": 142, "highest_rise_of_its_centre_with_any_ligands_still_near_it_Å": 1.3, "gained_by_changes_of_spin_state_eV": 0.04, "drift_of_the_total_energy_%_of_the_kick": 2.5}, {"kick_eV": 4.576, "outcome": "SiHCl₂ leaves", "after_fs": 465, "steps_calculated": 296, "highest_rise_of_its_centre_with_any_ligands_still_near_it_Å": 4.2, "kinetic_energy_along_the_normal_eV": 0.31, "binding_that_remains_eV": 0.02, "spare_eV": 0.29, "gained_by_changes_of_spin_state_eV": 0.04, "drift_of_the_total_energy_%_of_the_kick": 0.2}, {"kick_eV": 4.878, "outcome": "SiHCl₂ leaves", "after_fs": 348, "steps_calculated": 270, "highest_rise_of_its_centre_with_any_ligands_still_near_it_Å": 4.04, "kinetic_energy_along_the_normal_eV": 0.63, "binding_that_remains_eV": 0.01, "spare_eV": 0.6, "gained_by_changes_of_spin_state_eV": 0.04, "drift_of_the_total_energy_%_of_the_kick": 1.2}, {"kick_eV": 5.542, "outcome": "SiHCl₂ leaves", "after_fs": 280, "steps_calculated": 274, "highest_rise_of_its_centre_with_any_ligands_still_near_it_Å": 3.83, "kinetic_energy_along_the_normal_eV": 0.9, "binding_that_remains_eV": 0.02, "spare_eV": 0.88, "gained_by_changes_of_spin_state_eV": 0.02, "drift_of_the_total_energy_%_of_the_kick": 0.2}, {"kick_eV": 9.236, "outcome": "SiHCl₂ leaves", "after_fs": 231, "steps_calculated": 259, "highest_rise_of_its_centre_with_any_ligands_still_near_it_Å": 4.27, "kinetic_energy_along_the_normal_eV": 1.58, "binding_that_remains_eV": 0.05, "spare_eV": 1.53, "gained_by_changes_of_spin_state_eV": 0.06, "drift_of_the_total_energy_%_of_the_kick": 0.4}, {"kick_eV": 10.54, "outcome": "SiHCl₂ leaves", "after_fs": 225, "steps_calculated": 196, "highest_rise_of_its_centre_with_any_ligands_still_near_it_Å": 4.36, "kinetic_energy_along_the_normal_eV": 1.68, "binding_that_remains_eV": 0.09, "spare_eV": 1.58, "gained_by_changes_of_spin_state_eV": 0.02, "drift_of_the_total_energy_%_of_the_kick": 0.6}, {"kick_eV": 17.52, "outcome": "SiH leaves", "after_fs": 63, "steps_calculated": 77, "highest_rise_of_its_centre_with_any_ligands_still_near_it_Å": 5.37, "kinetic_energy_along_the_normal_eV": 7.64, "binding_that_remains_eV": 0.33, "spare_eV": 7.26, "gained_by_changes_of_spin_state_eV": 0.04, "drift_of_the_total_energy_%_of_the_kick": 0.4}], "the_slowest_flight_that_left": {"about": "In r²SCAN, after the kick of 4.576 eV. The rise, the kinetic energy and the pull are along the normal, for the centre of mass of the kicked atoms with any ligands that hung on them, less any that have broken away. Their moment is that within the PAW spheres, which hold only part of it.", "columns": ["fs", "rise_Å", "kinetic_energy_eV", "the_cell's_potential_energy_eV", "pull_back_eV_per_Å", "moment_μB"], "rows": [[37.14, 0.5, 0.68, 3.09, 0.72, 0.33], [84.95, 1.01, 0.55, 3.62, 0.34, 0.32], [136.32, 1.5, 0.43, 3.36, 0.09, 0.45], [192.31, 2.01, 0.4, 3.48, 0.05, 0.47], [250.18, 2.5, 0.36, 3.46, 0.06, 0.48], [312.83, 3.01, 0.33, 3.2, 0.04, 0.49], [376.52, 3.51, 0.31, 3.42, 0.01, 0.48], [440.48, 4.01, 0.31, 3.18, 0.01, 0.45]], "hardest_pull_eV_per_Å": 1.57, "at_a_rise_of_Å": 0.15, "as_SiHCl₂_comes_clear": {"angle_from_the_normal_deg": 16, "kinetic_energy_of_its_sideways_motion_eV": 0.03, "kinetic_energy_of_its_rotation_and_vibration_eV": 0.24, "kinetic_energy_of_the_slab_eV": 0.36, "largest_move_of_an_atom_of_the_slab_Å": 1.55}}, "least_energy_of_a_particle_that_could_give_the_kick": {"about": "By the kinematics of one elastic head-on collision, from the r²SCAN threshold. They hold only for one direct hit from behind the atom, as by an electron that has crossed a thin foil, and aren't thresholds for a plasma's ions.", "an_ion_eV": {"He": 10.3, "Ne": 4.63, "Ar": 4.65, "Kr": 5.99, "Xe": 7.76}, "an_electron_keV": 54.7}, "tests_of_the_method": {"The frozen removal energy in r²SCAN on a Γ-centred 3×3 mesh": {"eV": 12.29, "difference_eV": 0.0, "difference_%": 0.0}, "The frozen removal energy in r²SCAN with harder or semicore PAW files at 600 eV": {"eV": 12.29, "difference_eV": -0.01, "difference_%": -0.1}}, "structure": {"about": "In Å, with atoms counted from 0.", "cell": [[11.531, 0.0, 0.0], [-5.766, 9.986, 0.0], [0.0, 0.0, 27.9]], "symbols": ["Si", "Si", "Si", "Si", "Si", "Si", "Si", "Si", "Si", "Si", "Si", "Si", "Si", "Si", "Si", "Si", "Si", "Si", "H", "H", "H", "H", "H", "H", "H", "H", "H", "Si", "Si", "Si", "Si", "Si", "Si", "Si", "Si", "Si", "Si", "Si", "Si", "Si", "Si", "Si", "Si", "Cl", "H", "Cl", "H", "Cl", "H", "H", "Si", "Si", "Si", "Si", "Si", "Si", "Si", "Si", "H", "H", "Cl", "H", "Si", "Si", "Si", "Si", "Si", "Si", "Si", "Si", "Si", "H", "H", "Si", "Si", "Si", "H", "H", "H", "H", "H", "Cl", "H", "Cl"], "positions": [[1.922, 7.767, 3.496], [5.766, 1.11, 3.496], [3.844, 4.438, 3.496], [5.766, 7.767, 3.496], [9.609, 1.11, 3.496], [7.687, 4.438, 3.496], [-1.922, 7.767, 3.496], [1.922, 1.11, 3.496], [0.0, 4.438, 3.496], [0.0, 6.658, 4.28], [3.844, 0.0, 4.28], [1.922, 3.329, 4.28], [3.844, 6.658, 4.28], [7.687, 0.0, 4.28], [5.766, 3.329, 4.28], [-3.844, 6.658, 4.28], [0.0, 0.0, 4.28], [-1.922, 3.329, 4.28], [1.922, 7.767, 2.0], [5.766, 1.11, 2.0], [3.844, 4.438, 2.0], [5.766, 7.767, 2.0], [9.609, 1.11, 2.0], [7.687, 4.438, 2.0], [-1.922, 7.767, 2.0], [1.922, 1.11, 2.0], [0.0, 4.438, 2.0], [3.852, 6.649, 6.642], [7.689, -0.015, 6.61], [-3.836, 6.654, 6.634], [-5.768, 9.988, 6.634], [-1.92, 3.34, 6.642], [0.0, 6.649, 6.64], [1.907, 3.341, 6.639], [1.929, 5.556, 7.457], [5.782, 5.541, 7.435], [3.84, 8.875, 7.416], [-1.92, 5.557, 7.462], [-3.838, 8.877, 7.4], [-0.009, 2.215, 7.438], [0.015, 2.228, 9.797], [1.966, 5.508, 9.828], [5.789, 7.778, 10.493], [3.648, 6.623, 13.933], [-2.645, 7.477, 12.181], [6.059, 3.321, 15.873], [6.707, 5.982, 13.472], [0.36, 7.111, 13.72], [5.793, 7.829, 11.981], [9.018, 5.287, 13.599], [3.887, 8.867, 9.761], [7.677, 4.937, 13.069], [-1.883, 5.588, 9.832], [2.193, 7.763, 13.054], [2.14, 7.674, 10.719], [7.094, 2.953, 14.155], [9.909, 0.918, 10.855], [0.02, 4.436, 10.593], [10.466, 0.571, 12.189], [2.367, 9.139, 13.557], [8.798, 1.932, 14.637], [0.016, 4.393, 12.082], [5.765, 3.332, 6.622], [3.828, 0.013, 6.604], [3.837, 2.226, 7.382], [5.79, 5.555, 9.792], [-3.841, 8.889, 9.74], [3.897, 2.194, 9.714], [3.904, 4.379, 10.547], [-2.135, 7.72, 10.803], [1.973, 1.122, 10.489], [-0.919, 8.548, 10.931], [3.903, 4.33, 12.035], [-0.021, 8.888, 7.345], [7.686, 2.197, 7.356], [7.706, 4.617, 10.741], [-0.065, 8.937, 8.829], [7.677, 2.125, 8.841], [5.112, 1.44, 10.136], [-3.884, 3.158, 10.528], [8.616, 1.598, 11.082], [5.941, 1.714, 13.003], [0.905, 8.451, 10.473], [2.041, 1.118, 12.569]], "held_atoms": [0, 1, 2, 3, 4, 5, 6, 7, 8, 9, 10, 11, 12, 13, 14, 15, 16, 17, 18, 19, 20, 21, 22, 23, 24, 25, 26], "kicked_atoms": [53], "direction_of_the_kick": [0, 0, 1], "moves_of_over_0.2_Å_by_the_end_of_the_trial_at_4.576_eV": {"Cl 43": [-0.02, -0.67, 4.82], "Cl 45": [0.24, 0.1, 0.21], "H 46": [-0.24, -0.13, 0.05], "Cl 47": [-0.16, -0.53, 3.8], "H 49": [-0.19, 0.15, 0.14], "Si 53": [-0.01, -2.03, 3.98], "Si 54": [0.22, -0.26, 0.12], "H 59": [0.41, -2.49, 2.35], "H 71": [0.04, -0.03, -0.22], "Cl 81": [-0.05, -0.05, 0.3], "H 82": [0.48, -0.54, 1.38]}}, "run_times": ["r²SCAN relaxation in VASP (84 atoms): 333 s on 32 vCPUs (AMD EPYC).", "single point in VASP (r²SCAN), 12 runs (80 to 84 atoms): 74 to 1,431 s each on 32 vCPUs (AMD EPYC, Intel Xeon).", "single points of a free atom or molecule in VASP, in several spin states (r²SCAN), 8 runs (1 to 4 atoms): 33 to 157 s each on 16 vCPUs (AMD EPYC, Intel Xeon).", "a leg of a r²SCAN trajectory in VASP, 37 runs (84 atoms): 527 to 4,826 s each on 32 vCPUs (AMD EPYC, Intel Xeon).", "single points in VASP (r²SCAN, r²SCAN+rVV10, PBEsol, RPBE), 2 runs (83 to 84 atoms): 192 to 467 s each on 32 vCPUs (AMD EPYC).", "single points of a free atom or molecule in VASP, in several spin states (r²SCAN, r²SCAN+rVV10, PBEsol, RPBE) (1 atoms): 51 s on 16 vCPUs (AMD EPYC).", "r²SCAN single point in VASP, with Bader's charges by critic2 (84 atoms): 150 s on 32 vCPUs (AMD EPYC).", "single points in VASP (r²SCAN, HSE06), 2 runs (83 to 84 atoms): 802 to 1,767 s each on 32 vCPUs (Intel Xeon).", "single points of a free atom or molecule in VASP, in several spin states (r²SCAN, HSE06) (1 atoms): 46 s on 16 vCPUs (AMD EPYC)."]}